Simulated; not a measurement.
{"formula": "C16H10N4O2", "space_group": "P-1", "property": "refractive index and optical absorption", "method": {"name": "r²SCAN+rVV10 by independent particles, moved to HSE06's gap, without excitons, local fields, phonons or spin–orbit coupling", "program": "dft", "known_error": "In our tests on three crystals of molecules or rare-gas atoms the refractive index was 6 to 9% too high, partly because their relaxed cells are denser than the measured ones."}, "notes": ["Local fields, which are strong in a molecule or a molecular ion, would lower the index most along its bonds, and can halve the birefringence, though they hardly changed a carbonate's.", "The onsets rest on HSE06's gap, which is too narrow in such crystals, and leave out excitons, which lower a real edge and so take back much of that error, or reverse it. In our two tests, that gap lay 0.3 and 0.4 eV above the measured edge of absorption.", "Coordinates of k are in the reciprocal axes of the conventional cell.", "The remaining notes are on the crystal's structure and ground state.", "In a crystal of molecules, the gap in r²SCAN+rVV10 was typically 35 to 45% narrower than by G₀W₀ in our tests."], "structure": {"cell": {"a": 7.29, "b": 7.567, "c": 11.962, "alpha": 75.01, "beta": 83.36, "gamma": 80.7}, "sites": [["C", "2i", 0.0348, 0.4505, 0.1482], ["C", "2i", 0.0421, 0.6945, 0.8711], ["C", "2i", 0.0812, 0.1727, 0.0876], ["C", "2i", 0.1473, 0.2883, 0.4674], ["C", "2i", 0.2101, 0.0987, 0.4679], ["C", "2i", 0.2217, 0.992, 0.3873], ["C", "2i", 0.2265, 0.4646, 0.127], ["C", "2i", 0.2266, 0.3412, 0.7791], ["C", "2i", 0.2459, 0.6347, 0.1532], ["C", "2i", 0.2648, 0.1524, 0.7496], ["C", "2i", 0.2701, 0.0174, 0.5796], ["C", "2i", 0.2733, 0.1823, 0.0678], ["C", "2i", 0.2933, 0.8069, 0.4217], ["C", "2i", 0.3441, 0.8325, 0.6145], ["C", "2i", 0.3484, 0.3274, 0.0873], ["C", "2i", 0.3533, 0.729, 0.5333], ["H", "2i", 0.0276, 0.0561, 0.0729], ["H", "2i", 0.0876, 0.3986, 0.3989], ["H", "2i", 0.1893, 0.7043, 0.855], ["H", "2i", 0.1753, 0.0515, 0.301], ["H", "2i", 0.3018, 0.7197, 0.3617], ["H", "2i", 0.3635, 0.0737, 0.0368], ["H", "2i", 0.3719, 0.6948, 0.1488], ["H", "2i", 0.3934, 0.7723, 0.6996], ["H", "2i", 0.4071, 0.5835, 0.5578], ["H", "2i", 0.4969, 0.334, 0.073], ["O", "2i", 0.3248, 0.0148, 0.8202], ["O", "2i", 0.3525, 0.4278, 0.7797], ["N", "2i", 0.0447, 0.3939, 0.8137], ["N", "2i", 0.0864, 0.7173, 0.1883], ["N", "2i", 0.1646, 0.3234, 0.5668], ["N", "2i", 0.2393, 0.1582, 0.6371]], "relaxed_in": "r²SCAN+rVV10", "starting_structure": "a measured one from the Crystallography Open Database"}, "values": {"refractive_index_at_long_wavelengths": 1.87, "electronic_permittivity": 3.49, "refractive_index_at_589_nm": 1.94, "refractive_index_at_589_nm_by_polarisation": {"at 55° from c": 1.77, "at 31° from a": 1.89, "at 29° from b": 2.14}, "birefringence_at_long_wavelengths": 0.315, "birefringence_at_589_nm": 0.367, "abbe_number": 16, "onset_of_direct_absorption_at_1_per_μm_eV": 3.99, "onset_above_band_gap_eV": 0.04, "onset_of_direct_absorption_at_10_per_μm_eV": 4.09, "direct_absorption_at_589_nm_per_μm": 0, "efficiency_of_an_ideal_solar_cell_0.5_μm_thick_by_direct_absorption_percent": 0.0}, "ground_state": {"method": "r²SCAN+rVV10", "program": "dft", "energy_above_hull_meV_per_atom": 279, "magnetic_order": "none"}, "notes_on_the_results": {"notes": ["Every transition is moved up by 0.74 eV, which makes the least direct gap 3.99 eV, as in HSE06. The band gap in HSE06 is 3.96 eV, and without phonons nothing is absorbed between the two.", "The transition across r²SCAN+rVV10's least direct gap, at a point near k = (0.39, 0.24, −0.18), is weak: its Kane energy 2|p|²/m is 0.21 eV, as a mean over polarisations. The first transition at that point whose mean Kane energy is 1 eV or more lies 0.32 eV higher. But absorption is strong just above that gap, so the transition across the least direct gap doesn't describe the edge.", "The polarisations' onsets lie close together: their spread, from where one reaches 1 per μm to where all do, is 0.02 eV.", "Up to 11 eV, the mean ε₂, smoothed by 0.1 eV, has 6 peaks, of which the lowest in energy and the most prominent are 6.6 at 4.4 eV, 4.1 at 5.7 eV, 3.6 at 7.0 eV and 1.6 at 8.7 eV."]}, "run_times": {"this_property": ["HSE06 single point with band energies (64 atoms, 12 k-points, bands at 8 k-points): 27 s on 32 vCPUs (Intel Xeon).", "r²SCAN+rVV10 single point with independent-particle optics (64 atoms, 32 k-points, 259 bands, k·p interpolation between the k-points): 1.9 min on 16 vCPUs (Intel Xeon).", "r²SCAN+rVV10 single point with independent-particle optics (64 atoms, 32 k-points, 1 k-point for the optics, 89 empty bands): 55 s on 16 vCPUs (Intel Xeon).", "Together these used 59 vCPU-minutes."]}}